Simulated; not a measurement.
{"formula": "LaFeAsO", "space_group": "P4/nmm", "property": "magnetic ordering temperature, exchange couplings and magnons", "method": {"name": "r²SCAN fit to collinear orders' energies, with a classical Monte Carlo", "program": "The DFT code and UppASD 6.0.2", "known_error": "On insulators in our tests, it came within a quarter of the measured ordering temperature for 8 of 17, and was mostly too high."}, "notes": ["These values belong to the calculated collinear order, which may well not be the real one, and another order would have others.", "The couplings are from the energies of collinear orders, with the relaxed crystal held. 15 runs were made, in cells of up to 32 atoms. The k-meshes have 32 to 128 points.", "The Curie–Weiss temperature is much rougher than an ordering temperature, and can have the wrong sign where couplings compete.", "With the same couplings, quantum spins S would have mean-field and Curie–Weiss temperatures (S + 1)/S times as large as these classical ones.", "For Cr, Mn, Fe and Ni, r²SCAN's couplings are about 1.2 to 2.2 times too strong (judging by Alaei et al., arXiv:2504.15764). Classical spins order too low, which partly hides that in the temperature.", "The remaining notes are on the crystal's structure and ground state.", "In square sheets of Fe in tetrahedra, r²SCAN gives moments that are too large, and often a gap. Real crystals with such sheets are mostly metals, with smaller moments or, as in FeSe and LiFeAs, no magnetic order.", "r²SCAN can choose the wrong magnetic order, or give one to a crystal that really has none."], "caution": "Some of these results are doubtful; see the notes after them.", "structure": {"origin_choice": 2, "cell": {"a": 4.06, "c": 8.882}, "sites": [["La", "2c", 0.25, 0.25, 0.3617], ["Fe", "2a", 0.75, 0.25, 0], ["As", "2c", 0.25, 0.25, 0.8454], ["O", "2b", 0.75, 0.25, 0.5]], "relaxed_in": "r²SCAN", "starting_structure": "a measured one from the Crystallography Open Database"}, "values": {"neel_temperature_K": null}, "measured": ["The measured magnetic order is antiferromagnetic, in stripes that alternate along c, at 2 K, by neutron diffraction, on a powder (Qureshi et al., arXiv:1002.4326, 2010).", "The measured Néel temperature is 140 K, in the orthorhombic low-temperature phase, by neutron diffraction, on a single crystal (Li et al., arXiv:1007.2197, 2010).", "A real order can be non-collinear, or repeat over a longer distance than any of the few arrangements that are calculated."], "ground_state": {"method": "r²SCAN", "program": "dft", "energy_above_hull_meV_per_atom": 0, "magnetic_order": "antiferromagnetic"}, "notes_on_the_results": {"notes": ["None of the figures below is given as a value, since r²SCAN gives its sheets of Fe a gap and moments that are probably false, and with those it orders FeTe at ten times its measured temperature.", "They are fitted to E = −Σ J e·e over pairs of unit vectors, so a positive J favours parallel spins. There are 5 couplings, out to 8.9 Å, which take in those of longer bonds. Of the couplings, 1 is too small to tell from none, and taken as none. The fit misses the energies by 7.7 meV per spin, where those energies span 370 meV per spin. So large a misfit could hide weak couplings that matter, so the results are rough. The spins are Fe 3.4 μB, by the orders' net moments.", "The chief couplings in meV, each with the first atom's number of such neighbours and how their spins lie: Fe–Fe −50.5 (4 at 2.87 Å, half opposed), −73.3 (4 at 4.06 Å, opposed), +7.1 (4 at 5.74 Å, parallel), +7.4 (8 at 6.42 Å, half opposed).", "All of one atom's couplings add up to: Fe +321 meV. In such a sum each counts as positive where it favours this order. In the model, parallel spins lie 365 meV per spin above this order, with the structure held.", "In the model this order is stable against every small turn, so no spiral, canting or other order lies lower.", "In a classical Monte Carlo (UppASD) it orders at 516 K, against 1240 K in mean field. Its layers or chains are hardly coupled, or their couplings cancel, and a lone layer or chain of such spins never quite orders. So the Monte Carlo's figure is only an estimate: the temperature at which the order spreads across the finite sample that was simulated, or across one of its layers. Whether and where the real crystal orders would depend on its anisotropy and on quantum fluctuations, which are left out. The Curie–Weiss temperature is −1580 K.", "Magnons, by UppASD's linear spin-wave theory without anisotropy: their band is 269 meV wide, and long waves travel at 63 km/s in the fastest direction. The long waves' speed in the slowest direction couldn't be settled.", "The remaining notes are on the crystal's structure and ground state.", "In its magnetic order, a distortion strains the crystal by up to 1.1%, which is averaged out in the structure that is given."]}, "run_times": {"this_property": ["r²SCAN single point, 10 runs (spin-polarised): from 21 s (16 atoms, 64 k-points) to 95 s (16 atoms, 72 k-points) on 4 vCPUs, summing to 8.4 min.", "r²SCAN single point, 5 runs (spin-polarised): from 11 s (16 atoms, 64 k-points) to 52 s (32 atoms, 32 k-points) on 16 vCPUs (AMD EPYC), summing to 2.2 min.", "UppASD, classical Heisenberg Monte Carlo temperature scan with the model's ground state and spin waves (4 spins and 40 couplings per cell, supercells of some thousands of spins): 26 s on 16 vCPUs (AMD EPYC).", "Together these used 77 vCPU-minutes."]}}